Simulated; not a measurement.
{"formula": "Mn2Pd4GaSb", "space_group": "R-3m", "property": "optical response and colour of a metal", "method": {"name": "r²SCAN", "program": "dft", "known_error": "In our tests on 21 metals, its reflectance near 633 nm missed the measured one by 4 percentage points in the median, but by 19 to 28 in copper, TiN and AuAl₂, and in an earlier test by 38 in VN."}, "notes": ["The spectrum is that of independent particles, without local fields or spin–orbit coupling. The free electrons' damping isn't calculated, but taken as 0.1 eV. The transitions between bands are smeared by 0.1 eV, and their lifetimes, which would smooth peaks and dips, are left out.", "A reflectance is a flat surface's at normal incidence, and the colour is that of its mirror reflection in daylight. They and ε are means over polarisations. The film is free-standing and has that mean ε, and the sunlight is AM1.5G. The sphere is far smaller than the wavelength, and a value for a range is a mean over photon energy.", "These are the figures of the magnetic order that is given, and can change much with that order. The plasma energy and colour can be far off if the moments are false.", "The lowest plasmon is taken as the first energy at which ε₁ rises through zero with an ε₂ under 2, or under 5 if that zero is sharp. The strongest peak of energy loss can lie far higher. Over 8 eV ε₁ often grazes zero, so the plasmon can be many eV wide, and another zero could have counted. Its energy hasn't been tested against measurement.", "The remaining notes are on the crystal's structure and ground state.", "r²SCAN can give a metal moments that are too large, or that the real one lacks, and can choose the wrong order."], "structure": {"cell": {"a": 4.445, "c": 21.975}, "sites": [["Mn", "6c", 0, 0, 0.2513], ["Pd", "6c", 0, 0, 0.1178], ["Pd", "6c", 0, 0, 0.371], ["Ga", "3a", 0, 0, 0], ["Sb", "3b", 0, 0, 0.5]], "relaxed_in": "r²SCAN", "starting_structure": "a calculated one, made by putting other elements into a structure from the Materials Project or the Crystallography Open Database and relaxing it with the learned potential PET-OMat"}, "values": {"unscreened_plasma_energy_of_free_electrons_eV": 5.0, "least_unscreened_plasma_energy_over_polarisations_eV": 4.26, "polarisation_of_plasmon_and_onset": "across c", "lowest_plasmon_eV": 13.16, "interband_onset_eV": null, "reflectance_percent": {"450 nm": 39, "550 nm": 41, "633 nm": 49, "650 nm": 52}, "permittivity_at_633_nm": {"ε1": -2.9, "ε2": 9.4}, "interband_ε2": {"0.5 eV": 77, "0.75 eV": 52, "1 eV": 28, "1.25 eV": 18, "1.5 eV": 12, "2 eV": 9.1, "3 eV": 10, "5 eV": 8.2}, "plasmonic_quality_−ε1/ε2_at_633_nm": 0.31, "colour_CIELAB": {"L*": 71, "a*": 6, "b*": 4, "C*": 7}, "sunlight_absorbed_by_an_opaque_piece_percent": 39, "daylight_through_a_10_nm_film_percent": 43, "width_of_hyperbolic_range_eV": 0.0, "absorption_of_a_small_sphere_in_water_um2_per_um3": {"400 to 700 nm": 23, "700 to 1350 nm": 6.5}, "mean_interband_ε2_from_800_to_2500_nm": 35}, "ground_state": {"method": "r²SCAN", "program": "dft", "energy_above_hull_meV_per_atom": 44, "magnetic_order": "ferromagnetic"}, "notes_on_the_results": {"notes": ["The free electrons' plasma energy is 5.00 eV (5.3 across c and 4.3 along c). The plasmon is given for light polarised across c, where the crystal conducts best. That polarisation's ε₁ first rises through zero at 2.30 eV, but with an ε₂ of 9.2 that is too damped to count as a plasmon. The lowest zero that is sharp, or has little loss, is the plasmon at 13.16 eV.", "For light polarised across c, the ε₂ of the transitions between bands is already over 1 at 0.3 eV, the lowest energy that is looked at, so no onset is given. A clear window, in which it stays under 1 just above the plasmon, is looked for only where the plasmon lies under 5 eV.", "At 633 nm, depending on the polarisation, it reflects 48% across c and 51% along c, a contrast of 3 points.", "The absorption of a small sphere of it in water has no strong, clear peak between 0.5 and 5 eV, but rises to 60 μm² per μm³ by 5 eV. The sphere's plasmon needs ε₁ near −3.5 and a small ε₂.", "From 6.37 eV to 6.46 eV, ε₁ is negative for one polarisation and positive for another, and that is the widest of several such stretches. But to count as hyperbolic it has to be larger in size than ε₂ in both, and no such range is 0.05 eV wide. Within that stretch it comes nearest at 6.42 eV, where ε is −0.10 + 5.7i across c and 0.09 + 5.8i along c."]}, "run_times": {"this_property": ["r²SCAN single point with independent-particle optics (8 atoms, 864 k-points, 69 empty bands, k·p interpolation between the k-points, spin-polarised): 52 min on 16 vCPUs (AMD EPYC)."]}}